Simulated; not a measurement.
{"formula": "CeMnBr6", "space_group": "P-31m", "property": "band gap and magnetic moments under pressure", "method": {"name": "r²SCAN+U+rVV10 (U = 1.7 eV on Mn), from cells of slightly less and more volume with the shape and atoms relaxed, at 0 K", "program": "dft", "known_error": "In our tests of r²SCAN on nine mostly stiff crystals without moments, the gap's dE/d ln V was on average 1.0 eV from the measured one and its dE/dP 7 meV per GPa, though a soft crystal's error per GPa can be many times that, and those tests say nothing of a magnet's slopes."}, "notes": ["Its molecules, chains or layers are only weakly bound to one another, so the modulus, and any slope per GPa, is rough.", "The remaining notes are on the crystal's structure and ground state.", "r²SCAN leaves the 4f electron of trivalent Ce at the Fermi level, which can make an insulator a metal. A partly filled 4f shell has several states in r²SCAN, and a calculation can end in one that is up to 0.1 eV per atom above the lowest.", "In our tests on five chlorides and bromides, the gap in r²SCAN with a U was up to 1.5 eV too narrow.", "r²SCAN+U+rVV10 can choose the wrong magnetic order, or give one to a crystal that really has none."], "caution": "Some of these results are doubtful; see the notes after them.", "values": {"gap_slope_with_pressure_meV_per_GPa": -27.6, "gap_slope_with_log_volume_eV": 0.32, "least_direct_gap_slope_with_log_volume_eV": 0.26, "log_moment_slope_with_log_volume": 0.0, "hydrostatic_bulk_modulus_GPa": 11.8}, "structure": {"cell": {"a": 6.645, "c": 6.858}, "sites": [["Ce", "1a", 0, 0, 0], ["Mn", "1b", 0, 0, 0.5], ["Br", "6k", 0.3223, 0, 0.2614]], "relaxed_in": "r²SCAN+U+rVV10 (U = 1.7 eV on Mn)", "starting_structure": "a calculated one from the Alexandria database"}, "ground_state": {"method": "r²SCAN+U+rVV10", "program": "dft", "energy_above_hull_meV_per_atom": 54, "band_gap_eV": 0.94, "magnetic_order": "ferromagnetic", "kind_of_order_is_decided_in_this_method": false}, "notes_on_the_results": {"notes": ["With 2% less and more volume (steps of 0.02 in ln V), and the shape and atoms relaxed, in the same magnetic order, the pressure changes by +0.26 and −0.21 GPa, which is a bulk modulus of 11.8 GPa. Each 1% of volume changes a by 0.43% and c by 0.14%.", "The r²SCAN+U+rVV10 gap changes by −7 meV when squeezed and by +6 meV when stretched, so dE/d ln V is 0.32 eV and dE/dP is −27.6 meV per GPa.", "The least direct gap changes by −5 meV when squeezed and by +5 meV when stretched, so its dE/d ln V is 0.26 eV and its dE/dP is −21.9 meV per GPa.", "The integral of the spin density's size, which is 0.63 μB per atom, changes by +0.01% when squeezed and by −0.01% when stretched, so d ln m/d ln V is 0.00. The net moment doesn't change.", "A slope of under 1 eV in the volume is within the method's error, so even its sign is unsure.", "The remaining notes are on the crystal's structure and ground state.", "The crystal's relaxation began in space group C2/m with 8 atoms in the primitive cell, and ended within 0.03 Å of the higher symmetry of space group P-31m.", "The magnetic order is undecided, since the lowest states are too close to rank with confidence.", "Its Ce comes out tetravalent, with no moment, which is doubtful in a compound without N, O, F or Cl: in our tests Ce was trivalent in all 30 such compounds that had a gap and a measured structure, though most of their formulas ask for that. So the real crystal, if it exists, may have moments on Ce, and then a narrower gap or none, whatever the method's usual error."]}, "run_times": {"this_property": ["r²SCAN+U+rVV10 relaxation in a fixed cell, 7 runs (8 atoms, 144 k-points, spin-polarised): from 35 s (1 step) to 4.2 min (4 steps) on 16 vCPUs (Intel Xeon), summing to 11 min.", "r²SCAN+U+rVV10 single point with band energies, 3 runs (8 atoms, 144 k-points, bands at 57 k-points, spin-polarised): 38 to 95 s each on 16 vCPUs (Intel Xeon), summing to 2.9 min.", "Together these used 3.8 vCPU-hours."]}}